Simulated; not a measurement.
{"formula": "K3SrMg2Cl9", "space_group": "P-3m1", "property": "electric field gradients and quadrupole couplings", "method": {"name": "r²SCAN+rVV10", "program": "dft", "known_error": "In our tests on 74 crystals, 83 quadrupole couplings of various elements lay typically 10% from the measured ones, and within 25% four times in five, though small ones can be far off."}, "notes": ["The gradients are for atoms at rest. Vzz is the tensor's principal value of largest size. A coupling is the size of eQVzz/h, for the isotope's tabulated quadrupole moment Q (Stone, IAEA, INDC(NDS)-0833, 2021). A site's number counts its element's sites in the structure's order.", "The remaining notes are on the crystal's structure and ground state.", "The gap of a halide in r²SCAN+rVV10 is typically 25 to 35% too narrow, by our tests."], "structure": {"cell": {"a": 7.156, "c": 9.301}, "sites": [["K", "1a", 0, 0, 0], ["K", "2d", "1/3", "2/3", 0.2773], ["Sr", "1b", 0, 0, 0.5], ["Mg", "2d", "1/3", "2/3", 0.8435], ["Cl", "3e", 0.5, 0, 0], ["Cl", "6i", 0.1715, 0.8285, 0.695]], "relaxed_in": "r²SCAN+rVV10", "starting_structure": "a calculated one from the Alexandria database"}, "values": {"sites": {"K1": {"Vzz_1e21_V_per_m2": -0.21, "asymmetry": 0.0, "isotope": "39K", "quadrupole_coupling_size_MHz": 0.303, "highest_NQR_line_MHz": 0.151}, "K2": {"Vzz_1e21_V_per_m2": 0.32, "asymmetry": 0.0, "isotope": "39K", "quadrupole_coupling_size_MHz": 0.464, "highest_NQR_line_MHz": 0.232}, "Sr": {"Vzz_1e21_V_per_m2": -4.08, "asymmetry": 0.0, "isotope": "87Sr", "quadrupole_coupling_size_MHz": 30.1, "highest_NQR_line_MHz": 5.02}, "Mg": {"Vzz_1e21_V_per_m2": 0.077, "asymmetry": 0.0, "isotope": "25Mg", "quadrupole_coupling_size_MHz": 0.37, "highest_NQR_line_MHz": 0.111}, "Cl1": {"Vzz_1e21_V_per_m2": 7.38, "asymmetry": 0.09, "Vzz_axis": "towards a neighbouring Mg", "isotope": "35Cl", "quadrupole_coupling_size_MHz": 14.6, "highest_NQR_line_MHz": 7.3}, "Cl2": {"Vzz_1e21_V_per_m2": 4.59, "asymmetry": 0.31, "Vzz_axis": "towards a neighbouring Mg", "isotope": "35Cl", "quadrupole_coupling_size_MHz": 9.06, "highest_NQR_line_MHz": 4.6}}}, "ground_state": {"method": "r²SCAN+rVV10", "program": "dft", "energy_above_hull_meV_per_atom": 66, "magnetic_order": "none"}, "notes_on_the_results": {"notes": ["By Löwdin's projections, Cl1's p orbital along the axis of Vzz holds 1.88 electrons, and the two across it 1.96 each on average; Cl2's p orbital along the axis of Vzz holds 1.85 electrons, and the two across it 1.92 each on average. These counts move charge from anions to cations, so they compare only between sites with like neighbours, and to about 0.03 electron. In our tests an imbalance of under 0.2 electron followed the gradient poorly."]}, "run_times": {"this_property": ["r²SCAN+rVV10 single point with electric field gradients (15 atoms, 108 k-points): 33 s on 4 vCPUs (Intel Xeon).", "r²SCAN+rVV10 single point (15 atoms, 108 k-points): 40 s on 4 vCPUs (Intel Xeon).", "Together these used 4.9 vCPU-minutes."]}}